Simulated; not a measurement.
{"formula": "HfRhIrSn", "space_group": "I-4m2", "property": "Mössbauer parameters", "of": {"nucleus": "119Sn"}, "method": {"name": "r²SCAN", "program": "dft", "known_error": "In our tests its isomer shifts missed 27 measured ones by 0.12 mm/s on average, and its splittings were typically a quarter off, and too large for tin(II)."}, "notes": ["The parameters are for atoms at rest. Velocities are for the γ ray of 23.87 keV. The splitting has the sign of eQVzz, for the excited level's tabulated quadrupole moment Q of −132 mb (Stone, IAEA, INDC(NDS)-0833, 2021).", "The isomer shift is against CaSnO₃ or SnO₂, from the density at the nucleus by a straight line that is fitted to the measured shifts of 27 sites. How well it ranks similar crystals hasn't been tested.", "Spin–orbit coupling is left out, which can move the gradients at and beside Hf, Ir and Sn. In our tests it moved some heavy elements' by next to nothing, and Bi's in Bi₂Se₃ by over half."], "structure": {"cell": {"a": 4.227, "c": 7.515}, "sites": [["Hf", "2a", 0, 0, 0], ["Rh", "2c", 0, 0.5, 0.25], ["Ir", "2d", 0, 0.5, 0.75], ["Sn", "2b", 0, 0, 0.5]], "relaxed_in": "r²SCAN", "starting_structure": "a calculated one from the Alexandria database"}, "values": {"sites": {"Sn": {"isomer_shift_mm_per_s": 1.28, "quadrupole_splitting_mm_per_s": -0.43, "Vzz_1e21_V_per_m2": 5.14, "asymmetry": 0, "Vzz_axis": "along c"}}}, "ground_state": {"method": "r²SCAN", "program": "dft", "energy_above_hull_meV_per_atom": 52, "magnetic_order": "none"}, "notes_on_the_results": {"notes": ["By Löwdin's projections, Sn's valence shell holds 1.26 s and 2.94 p electrons, of which the p orbital along the axis of Vzz holds 0.95 electrons, and the two across it 0.99 each on average. These counts move charge from anions to cations, so they compare only between sites with like neighbours, and to about 0.03 electron. In our tests an imbalance of under 0.2 electron followed the gradient poorly. In a few test crystals an s electron was worth about +3.6 mm/s of shift, and a p electron −0.4."]}, "run_times": {"this_property": ["r²SCAN single point with electric field gradients (4 atoms, 16,000 k-points): 35 s on 16 vCPUs (AMD EPYC).", "r²SCAN single point with electric field gradients (4 atoms, 19×19×19 k-mesh): 62 s on 4 vCPUs (AMD EPYC).", "r²SCAN single point (4 atoms, 3,456 k-points): 46 s on 4 vCPUs (AMD EPYC).", "Together these used 17 vCPU-minutes."]}}